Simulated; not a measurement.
{"formula": "Y3Ni2", "space_group": "Cmmm", "property": "plasma frequency and Fermi velocity", "method": {"name": "r²SCAN", "program": "The DFT code and BoltzTraP2 26.3.1", "known_error": "In our tests on 28 metals, its plasma frequencies missed the measured ones by 13% in the median and were mostly too high, most of all in the magnets Fe and FeSn, at 1.7 and 2.6 times the measured."}, "notes": ["BoltzTraP2 interpolated the bands from 308 irreducible k-points. The sums over the Fermi surface are at 300 K, without spin–orbit coupling. The plasma frequency is Drude's, unscreened. All electrons are taken to have one mean free path λ, which isn't calculated. Correlations that make electrons heavier are left out.", "These are the figures of the magnetic order that is given, and can change much with that order.", "The remaining notes are on the crystal's structure and ground state.", "r²SCAN can give a metal moments that are too large, or that the real one lacks, and can choose the wrong order."], "values": {"plasma_frequency_eV": 3.32, "rms_fermi_velocity_1e5_m_per_s": 3.44, "resistivity_times_mean_free_path_1e-16_ohm_m2": 17.1, "lowest_plasma_frequency_eV": 2.62, "highest_plasma_frequency_eV": 3.93, "resistivity_times_mean_free_path_along_best_axis_1e-16_ohm_m2": 12.8, "resistivity_times_mean_free_path_along_worst_axis_1e-16_ohm_m2": 25.8, "spin_polarisation_of_current_percent": -22}, "structure": {"cell": {"a": 4.246, "b": 14.359, "c": 3.754}, "sites": [["Y", "2a", 0, 0, 0], ["Y", "4j", 0, 0.3461, 0.5], ["Ni", "4i", 0, 0.1996, 0]], "relaxed_in": "r²SCAN", "starting_structure": "a calculated one from the Alexandria database"}, "ground_state": {"method": "r²SCAN", "program": "dft", "energy_above_hull_meV_per_atom": 32, "magnetic_order": "ferromagnetic"}, "notes_on_the_results": {"notes": ["The plasma frequency is 3.93 eV along a, 3.28 along c and 2.62 along b, with a root mean square of 3.32.", "The resistivity times λ is 12.8 × 10⁻¹⁶ Ω m² along a, 17.0 along c and 25.8 along b, with a harmonic mean of 17.1.", "The mean plasma frequency is 2.07 eV for the majority spin and 2.59 eV for the minority spin, which add in squares. In these sums the two spins have 0.40 and 0.42 states per eV and atom, with root-mean-square velocities of 3.07 and 3.75 × 10⁵ m/s. With one relaxation time, the current's spin polarisation is 22%, in favour of the minority spin.", "The remaining notes are on the crystal's structure and ground state.", "Another structure of this formula, a measured one (COD 2106470) in space group P4_12_12, lies 30 meV per atom below the crystal."]}, "run_times": {"this_property": ["r²SCAN single point with band energies, 3 runs (5 atoms, 792 k-points, spin-polarised): from 13 s (bands at 132 k-points) to 16 s (bands at 320 k-points) on 16 vCPUs (AMD EPYC), summing to 43 s.", "BoltzTraP2, band interpolation and Boltzmann transport, 2 runs (5 atoms, 8 bands): 6 s (132 irreducible k-points) and 7 s (308 irreducible k-points) on 4 vCPUs (Intel Xeon).", "Together these used 12 vCPU-minutes."]}}